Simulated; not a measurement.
{"formula": "C7H12N2O2", "space_group": "P-1", "property": "electric field gradients and quadrupole couplings", "method": {"name": "r²SCAN+rVV10", "program": "dft", "known_error": "In our tests on 74 crystals, 83 quadrupole couplings of various elements lay typically 10% from the measured ones, and within 25% four times in five, though small ones can be far off."}, "notes": ["The gradients are for atoms at rest. Vzz is the tensor's principal value of largest size. A coupling is the size of eQVzz/h, for the isotope's tabulated quadrupole moment Q (Stone, IAEA, INDC(NDS)-0833, 2021). A site's number counts its element's sites in the structure's order.", "Our tests had no ²H, and no ¹⁴N in a molecule. Where water or a CH₃, NH₃ or NH₄ group turns, a measured coupling is an average, and can be far smaller.", "The remaining notes are on the crystal's structure and ground state.", "In a crystal of molecules, the gap in r²SCAN+rVV10 was typically 35 to 45% narrower than by G₀W₀ in our tests."], "values": {"sites": {"C1": {"Vzz_1e21_V_per_m2": 1.28, "asymmetry": 0.34}, "C2": {"Vzz_1e21_V_per_m2": 3.58, "asymmetry": 0.37}, "C3": {"Vzz_1e21_V_per_m2": 2.65, "asymmetry": 0.21}, "C4": {"Vzz_1e21_V_per_m2": 3.08, "asymmetry": 0.37}, "C5": {"Vzz_1e21_V_per_m2": 1.02, "asymmetry": 0.31}, "C6": {"Vzz_1e21_V_per_m2": 3.9, "asymmetry": 0.45}, "C7": {"Vzz_1e21_V_per_m2": -0.95, "asymmetry": 0.77}, "H1": {"Vzz_1e21_V_per_m2": 2.75, "asymmetry": 0.04, "isotope": "2H", "quadrupole_coupling_size_MHz": 0.19, "highest_NQR_line_MHz": 0.144}, "H2": {"Vzz_1e21_V_per_m2": 2.71, "asymmetry": 0.22, "isotope": "2H", "quadrupole_coupling_size_MHz": 0.187, "highest_NQR_line_MHz": 0.15}, "H3": {"Vzz_1e21_V_per_m2": 2.77, "asymmetry": 0.04, "isotope": "2H", "quadrupole_coupling_size_MHz": 0.192, "highest_NQR_line_MHz": 0.146}, "H4": {"Vzz_1e21_V_per_m2": 2.65, "asymmetry": 0.05, "isotope": "2H", "quadrupole_coupling_size_MHz": 0.183, "highest_NQR_line_MHz": 0.139}, "H5": {"Vzz_1e21_V_per_m2": 2.75, "asymmetry": 0.04, "isotope": "2H", "quadrupole_coupling_size_MHz": 0.19, "highest_NQR_line_MHz": 0.144}, "H6": {"Vzz_1e21_V_per_m2": 2.74, "asymmetry": 0.06, "isotope": "2H", "quadrupole_coupling_size_MHz": 0.189, "highest_NQR_line_MHz": 0.145}, "H7": {"Vzz_1e21_V_per_m2": 2.82, "asymmetry": 0.22, "isotope": "2H", "quadrupole_coupling_size_MHz": 0.195, "highest_NQR_line_MHz": 0.157}, "H8": {"Vzz_1e21_V_per_m2": 2.83, "asymmetry": 0.03, "isotope": "2H", "quadrupole_coupling_size_MHz": 0.196, "highest_NQR_line_MHz": 0.148}, "H9": {"Vzz_1e21_V_per_m2": 2.8, "asymmetry": 0.02, "isotope": "2H", "quadrupole_coupling_size_MHz": 0.193, "highest_NQR_line_MHz": 0.146}, "H10": {"Vzz_1e21_V_per_m2": 2.59, "asymmetry": 0.02, "isotope": "2H", "quadrupole_coupling_size_MHz": 0.179, "highest_NQR_line_MHz": 0.135}, "H11": {"Vzz_1e21_V_per_m2": 2.81, "asymmetry": 0.03, "isotope": "2H", "quadrupole_coupling_size_MHz": 0.194, "highest_NQR_line_MHz": 0.147}, "H12": {"Vzz_1e21_V_per_m2": 2.8, "asymmetry": 0.03, "isotope": "2H", "quadrupole_coupling_size_MHz": 0.193, "highest_NQR_line_MHz": 0.146}, "O1": {"Vzz_1e21_V_per_m2": -13.3, "asymmetry": 0.56, "isotope": "17O", "quadrupole_coupling_size_MHz": 8.24, "highest_NQR_line_MHz": 2.34}, "O2": {"Vzz_1e21_V_per_m2": -14.4, "asymmetry": 0.36, "isotope": "17O", "quadrupole_coupling_size_MHz": 8.92, "highest_NQR_line_MHz": 2.61}, "N1": {"Vzz_1e21_V_per_m2": -6.82, "asymmetry": 0.46, "Vzz_axis": "at 83° to the line to its nearest atom, an H", "isotope": "14N", "quadrupole_coupling_size_MHz": 3.37, "highest_NQR_line_MHz": 2.91}, "N2": {"Vzz_1e21_V_per_m2": -7.4, "asymmetry": 0.42, "Vzz_axis": "at 78° to the line to its nearest atom, an H", "isotope": "14N", "quadrupole_coupling_size_MHz": 3.66, "highest_NQR_line_MHz": 3.12}}}, "structure": {"cell": {"a": 5.561, "b": 7.799, "c": 9.652, "alpha": 110.28, "beta": 90.86, "gamma": 110.21}, "sites": [["C", "2i", 0.003, 0.0604, 0.2585], ["C", "2i", 0.1399, 0.2964, 0.8677], ["C", "2i", 0.2336, 0.1322, 0.7802], ["C", "2i", 0.2335, 0.4907, 0.7002], ["C", "2i", 0.4497, 0.1352, 0.8825], ["C", "2i", 0.4904, 0.2778, 0.6045], ["C", "2i", 0.4974, 0.5169, 0.3108], ["H", "2i", 0.0501, 0.8169, 0.6746], ["H", "2i", 0.0413, 0.5245, 0.8888], ["H", "2i", 0.0621, 0.0815, 0.1567], ["H", "2i", 0.1067, 0.4054, 0.5923], ["H", "2i", 0.1643, 0.0595, 0.3239], ["H", "2i", 0.2498, 0.6428, 0.7298], ["H", "2i", 0.3345, -0.0042, 0.5769], ["H", "2i", 0.3827, 0.1225, 0.9852], ["H", "2i", 0.394, 0.4261, 0.3711], ["H", "2i", 0.3857, 0.4565, 0.1987], ["H", "2i", 0.3804, 0.729, 0.0899], ["H", "2i", 0.5075, 0.0117, 0.8244], ["O", "2i", 0.0731, 0.2942, 0.9899], ["O", "2i", 0.3863, 0.7568, 0.5013], ["N", "2i", 0.1143, 0.429, 0.817], ["N", "2i", 0.3244, 0.13, 0.6375]], "relaxed_in": "r²SCAN+rVV10", "starting_structure": "a measured one from the Crystallography Open Database"}, "ground_state": {"method": "r²SCAN+rVV10", "program": "dft", "energy_above_hull_meV_per_atom": 120, "magnetic_order": "none"}, "notes_on_the_results": {"notes": ["By Löwdin's projections, N1's p orbital along the axis of Vzz holds 1.59 electrons, and the two across it 1.24 each on average; N2's p orbital along the axis of Vzz holds 1.61 electrons, and the two across it 1.24 each on average. These counts move charge from anions to cations, so they compare only between sites with like neighbours, and to about 0.03 electron. In our tests such counts followed large changes of a gradient, but not always those of about 10%."]}, "run_times": {"this_property": ["r²SCAN+rVV10 single point with electric field gradients (46 atoms, 120 k-points): 16 s on 16 vCPUs (AMD EPYC).", "r²SCAN+rVV10 single point (46 atoms, 120 k-points): 43 s on 16 vCPUs (Intel Xeon).", "Together these used 16 vCPU-minutes."]}}